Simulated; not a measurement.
{"formula": "K3Ce2EuO6", "space_group": "C2/m", "property": "Mössbauer parameters", "of": {"nucleus": "151Eu"}, "method": {"name": "r²SCAN", "program": "dft", "known_error": "In our tests its isomer shifts missed 26 measured ones by 1.3 mm/s on average, of a range of 14."}, "notes": ["The parameters are for atoms at rest. Velocities are for the γ ray of 21.54 keV. They are calculated without the U, on the structure and in the magnetic order that r²SCAN+U gave. The coupling is eQVzz, for the ground level's tabulated quadrupole moment Q of +903 mb (Stone, IAEA, INDC(NDS)-0833, 2021).", "The isomer shift is against EuF₃, from the density at the nucleus by a straight line that is fitted to the measured shifts of 26 sites. It spreads the shifts of Eu(II) about half as widely again as they are measured. For Eu(III) it has held only in oxides and a fluoride. Beside Cl and Br, r²SCAN left that ion partly divalent, and its shift 4 mm/s too low. We haven't compared this nucleus's calculated couplings with measured ones.", "Spin–orbit coupling is left out, which can move the gradients at and beside Ce and Eu. In our tests it moved some heavy elements' by next to nothing, and Bi's in Bi₂Se₃ by over half.", "The gradients are those of the magnetic state, whose order, uneven filling of the orbitals or slight distortion can give a site a gradient or an asymmetry that the structure's symmetry forbids.", "In a metal, Eu that is really trivalent or of intermediate valence can come out too nearly divalent, with a shift that is several mm/s too low.", "The remaining notes are on the crystal's structure and ground state.", "r²SCAN puts Eu's filled 4f levels too high, which narrows the gap of a compound of divalent Eu or closes it, and its volume can be 5% too small. It also binds trivalent Eu too weakly, by about 0.6 eV for each Eu atom beyond its usual error, in our test against measurement.", "r²SCAN+U can choose the wrong magnetic order, or give one to a crystal that really has none."], "caution": "The crystal's structure or ground state is in some doubt; see the notes after the results.", "structure": {"cell": {"a": 6.269, "b": 10.858, "c": 6.547, "beta": 108.62}, "sites": [["K", "2a", 0, 0, 0], ["K", "4g", 0, 0.335, 0], ["Ce", "4h", 0, 0.1668, 0.5], ["Eu", "2d", 0, 0.5, 0.5], ["O", "4i", 0.223, 0, 0.6913], ["O", "8j", 0.2342, 0.3296, 0.6912]], "relaxed_in": "r²SCAN+U (U = 1 eV on Ce)", "starting_structure": "a guess, made by putting other elements into another crystal's structure, and relaxing or resizing it with learned potentials"}, "values": {"sites": {"Eu": {"isomer_shift_mm_per_s": -6.4, "quadrupole_coupling_mm_per_s": null}}}, "ground_state": {"method": "r²SCAN+U", "program": "dft", "energy_above_hull_meV_per_atom": 0, "magnetic_order": "ferromagnetic", "kind_of_order_is_decided_in_this_method": false}, "notes_on_the_results": {"notes": ["At Eu the calculation gives a quadrupole coupling eQVzz of +18.64 mm/s, from Vzz = +14.8 at 61° to its shortest bond (to O) and η = 0.00, with Vzz in 10²¹ V/m².", "No quadrupole coupling is given as a value, since the f shell isn't half full, and this calculation can't be relied on for which of its orbitals are filled.", "No hyperfine field is given, since in our tests at Eu and Gd its contact part was 3 to 8 times the whole measured field.", "The remaining notes are on the crystal's structure and ground state.", "Its Eu has a moment of about 6 μB, which marks it as trivalent, or nearly so. The real trivalent ion has no moment in its ground state, since its orbital moment, which is left out here, cancels its spin. r²SCAN+U also puts its one empty majority-spin 4f level at or just above the Fermi level, which closes any real gap or makes it far too narrow.", "The magnetic order is undecided, since the lowest states are too close to rank with confidence.", "The electrons with a U may settle in several states, and this is the lowest that a search found in this cell.", "The ground state's Fermi level lies less than 0.1 eV below a gap of about 1.4 eV, with 1 hole between them for every 12 atoms.", "The crystal comes out as a metal with its U, which suits insulators: a U favours moments, and an order of charges or orbitals that would open a gap can be missed."]}, "run_times": {"this_property": ["r²SCAN single point (12 atoms, 45 k-points, spin-polarised): 84 s on 4 vCPUs (Intel Xeon).", "r²SCAN single point (12 atoms, 448 k-points, spin-polarised): 65 s on 16 vCPUs (AMD EPYC).", "r²SCAN single point with electric field gradients, 2 runs (12 atoms, spin-polarised): 89 s (448 k-points) and 3.8 min (864 k-points) on 16 vCPUs.", "Together these used 1.8 vCPU-hours."]}}